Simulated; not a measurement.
{"formula": "C16H12N2O4PbS", "space_group": "P-1", "property": "band gap under pressure", "method": {"name": "r²SCAN+rVV10, from cells of slightly less and more volume with the shape and atoms relaxed, at 0 K", "program": "dft", "known_error": "In our tests of r²SCAN on nine mostly stiff crystals without moments, the gap's dE/d ln V was on average 1.0 eV from the measured one and its dE/dP 7 meV per GPa, though a soft crystal's error per GPa can be many times that."}, "notes": ["Its molecules, chains or layers are only weakly bound to one another, so the modulus, and any slope per GPa, is rough.", "The slopes leave out spin–orbit coupling, which can change them.", "The remaining notes are on the crystal's structure and ground state.", "The gap in r²SCAN+rVV10 is typically 20 to 30% too narrow, by our tests."], "structure": {"cell": {"a": 8.126, "b": 8.729, "c": 10.749, "alpha": 76.35, "beta": 80.64, "gamma": 78.05}, "sites": [["N", "2i", 0.0672, 0.2391, 0.3542], ["N", "2i", 0.1883, 0.5129, 0.5976], ["H", "2i", 0.0546, 0.0491, 0.7888], ["H", "2i", 0.1821, 0.7308, 0.1672], ["H", "2i", 0.1463, 0.9432, 0.9739], ["H", "2i", 0.234, 0.1204, 0.2299], ["H", "2i", 0.2652, 0.9247, 0.6342], ["H", "2i", 0.3, 0.9549, 0.0696], ["H", "2i", 0.3793, 0.921, 0.4015], ["H", "2i", 0.3547, 0.3079, 0.6575], ["H", "2i", 0.3903, 0.4968, 0.2476], ["H", "2i", 0.4127, 0.3006, 0.1449], ["H", "2i", 0.4975, 0.2909, 0.4332], ["H", "2i", 0.4999, 0.7192, 0.0127], ["Pb", "2i", 0.0608, 0.5364, 0.8324], ["C", "2i", 0.0036, 0.1416, 0.7113], ["C", "2i", 0.0084, 0.2475, 0.4776], ["C", "2i", 0.0757, 0.1336, 0.5825], ["C", "2i", 0.1275, 0.74, 0.2648], ["C", "2i", 0.1289, 0.6256, 0.4975], ["C", "2i", 0.1952, 0.1246, 0.3307], ["C", "2i", 0.1966, 0.6218, 0.368], ["C", "2i", 0.1911, 0.1805, 0.9622], ["C", "2i", 0.2126, 0.0134, 0.5548], ["C", "2i", 0.2529, 0.0014, 0.9759], ["C", "2i", 0.2744, 0.0108, 0.4281], ["C", "2i", 0.3141, 0.3961, 0.5735], ["C", "2i", 0.3331, 0.499, 0.3458], ["C", "2i", 0.3329, 0.6554, 0.9036], ["C", "2i", 0.3918, 0.3856, 0.4486], ["C", "2i", 0.4719, 0.7431, 0.9134], ["O", "2i", 0.0748, 0.2216, 0.0465], ["O", "2i", 0.2589, 0.2734, 0.8684], ["O", "2i", 0.2678, 0.5725, 0.0029], ["O", "2i", 0.2897, 0.6718, 0.7912], ["S", "2i", 0.4224, 0.9569, 0.8517]], "relaxed_in": "r²SCAN+rVV10", "starting_structure": "a measured one from the Crystallography Open Database"}, "values": {"gap_slope_with_pressure_meV_per_GPa": -78.7, "gap_slope_with_log_volume_eV": 1.39, "least_direct_gap_slope_with_log_volume_eV": 1.01, "hydrostatic_bulk_modulus_GPa": 17.6}, "ground_state": {"method": "r²SCAN+rVV10", "program": "dft", "energy_above_hull_meV_per_atom": 201, "band_gap_eV": 2.16, "band_gap_with_spin_orbit_eV": 2.16, "magnetic_order": "none"}, "notes_on_the_results": {"notes": ["With 2% less and more volume (steps of 0.02 in ln V), and the shape and atoms relaxed, the pressure changes by +0.38 and −0.32 GPa, which is a bulk modulus of 17.6 GPa. Each 1% of volume changes a by 0.66%, b by 0.18% and c by 0.20%, and the angles too.", "The r²SCAN+rVV10 gap changes by −28 meV when squeezed and by +28 meV when stretched, so dE/d ln V is 1.39 eV and dE/dP is −78.7 meV per GPa.", "The least direct gap changes by −20 meV when squeezed and by +20 meV when stretched, so its dE/d ln V is 1.01 eV and its dE/dP is −57.5 meV per GPa."]}, "run_times": {"this_property": ["r²SCAN+rVV10 relaxation in a fixed cell, 11 runs (72 atoms, 60 k-points): from 40 s (5 steps) to 5.3 min (10 steps) on 16 vCPUs, summing to 22 min.", "r²SCAN+rVV10 single point with band energies, 3 runs (72 atoms, 18 k-points, bands at 39 k-points): 20 to 51 s each on 16 vCPUs, summing to 91 s.", "Together these used 6.4 vCPU-hours."]}}